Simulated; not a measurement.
{"formula": "CaIr2GaSi", "space_group": "P4/nmm", "property": "Bader charges", "method": {"name": "r²SCAN, with Bader's analysis of the density", "program": "our DFT code", "known_error": "In our tests on over 100 crystals, our DFT code's and VASP's mean charges of an element differed by 0.01 e in the median, and by about 0.3 e at most, in perchlorates, where our DFT code's match a calculation with all the electrons."}, "notes": ["Sites are numbered by element in the order of the structure's list, and are given only where an element's atoms differ by 0.05 e or more.", "A Bader charge is not an oxidation state: in a salt it's usually smaller, and in an alloy it also counts how the atoms share the space.", "Our own script averages the atoms' charges, and gives any maximum of the density on a bond between two like atoms of a non-metal or metalloid to those atoms.", "Electrons between the atoms, as in an electride, count as an atom's unless the density has a maximum there.", "The values leave out spin–orbit coupling."], "values": {"mean_charges_e": {"Ca": 1.44, "Ir": -1.62, "Ga": 0.49, "Si": 1.31}, "charges_of_unlike_sites_e": {"Ir1": -1.53, "Ir2": -1.7}, "mean_basin_volumes_Å3": {"Ca": 12.6, "Ir": 24.7, "Ga": 13.9, "Si": 10.2}}, "structure": {"origin_choice": 2, "cell": {"a": 4.126, "c": 10.124}, "sites": [["Ca", "2c", 0.25, 0.25, 0.2475], ["Ir", "2a", 0.75, 0.25, 0], ["Ir", "2c", 0.25, 0.25, 0.6447], ["Ga", "2b", 0.75, 0.25, 0.5], ["Si", "2c", 0.25, 0.25, 0.8782]], "relaxed_in": "r²SCAN", "starting_structure": "a calculated one from the Open Quantum Materials Database"}, "ground_state": {"method": "r²SCAN", "program": "our DFT code", "energy_above_hull_meV_per_atom": 0, "magnetic_order": "none"}, "run_times": {"this_property": ["Our DFT code, r²SCAN single point with Bader charges (10 atoms, 576 k-points): 60 s on 4 vCPUs (AMD EPYC)."]}}